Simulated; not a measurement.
{"formula": "Pt2Ag3Au4", "space_group": "C2/m", "property": "plasma frequency and Fermi velocity", "method": {"name": "r²SCAN", "program": "The DFT code and BoltzTraP2 26.3.1", "known_error": "In our tests on 28 metals, its plasma frequencies missed the measured ones by 13% in the median and were mostly too high, most of all in the magnets Fe and FeSn, at 1.7 and 2.6 times the measured."}, "notes": ["BoltzTraP2 interpolated the bands from 9182 irreducible k-points. The sums over the Fermi surface are at 300 K, without spin–orbit coupling. The plasma frequency is Drude's, unscreened. All electrons are taken to have one mean free path λ, which isn't calculated. Correlations that make electrons heavier are left out."], "values": {"plasma_frequency_eV": 5.66, "rms_fermi_velocity_1e5_m_per_s": 8.71, "resistivity_times_mean_free_path_1e-16_ohm_m2": 14.1, "lowest_plasma_frequency_eV": 5.35, "highest_plasma_frequency_eV": 6.1, "resistivity_times_mean_free_path_along_best_axis_1e-16_ohm_m2": 12.5, "resistivity_times_mean_free_path_along_worst_axis_1e-16_ohm_m2": 15.1}, "structure": {"cell": {"a": 12.268, "b": 4.139, "c": 6.297, "beta": 108.5}, "sites": [["Pt", "4i", 0.3311, 0, 0.9969], ["Ag", "2a", 0, 0, 0], ["Ag", "4i", 0.1118, 0, 0.6692], ["Au", "4i", 0.2241, 0, 0.3289], ["Au", "4i", 0.4467, 0, 0.6728]], "relaxed_in": "r²SCAN", "starting_structure": "a calculated one from the Alexandria database"}, "ground_state": {"method": "r²SCAN", "program": "dft", "energy_above_hull_meV_per_atom": 30, "magnetic_order": "none"}, "notes_on_the_results": {"notes": ["The plasma frequency is 6.10 eV at 18° from [101], 5.50 at 19° from [10−1] and 5.35 along b, with a root mean square of 5.66. On their own k-mesh, these sums have 0.27 states per eV and atom at the Fermi level.", "The resistivity times λ is 12.5 × 10⁻¹⁶ Ω m² at 9° from [101], 15.0 at 21° from c and 15.1 along b, with a harmonic mean of 14.1."]}, "run_times": {"this_property": ["r²SCAN single point with band energies, 19 runs (9 atoms, 336 k-points): from 12 s (bands at 146 k-points) to 34 s (bands at 1,021 k-points) on 16 vCPUs (AMD EPYC), summing to 7.2 min.", "BoltzTraP2, band interpolation and Boltzmann transport, 4 runs (9 atoms, 5 bands): from 11 s (146 irreducible k-points) to 44 s (3,094 irreducible k-points) on 4 vCPUs (Intel Xeon), summing to 80 s.", "BoltzTraP2, band interpolation and Boltzmann transport (9 atoms, 5 bands, 9,182 irreducible k-points): 5.3 min on 32 vCPUs (AMD EPYC).", "Together these used 4.8 vCPU-hours."]}}